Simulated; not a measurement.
{"formula": "WS2", "space_group": "P6_3/mmc", "property": "point defect", "of": {"defect": "Si on S's site"}, "method": {"name": "r²SCAN+rVV10 supercell at one k-point, searched from several starting structures in PBEsol, corrected for its size, and set against HSE06's band edges, with the energies of the states that are stable or nearly so from a larger supercell of 114 atoms", "program": "VASP 6.6.1, with our DFT code for the band edges and the permittivity, and pydefect 0.10.1 for the correction", "known_error": "This sort of defect wasn't checked systematically, but donors' levels deeper than 0.1 eV were 0.4 eV from measured ones on average, and anion vacancies' 0.6 eV; formation energies were 0.5 eV off for Schottky and Frenkel pairs, nearly all in halides, and a like calculation of neutral oxygen vacancies was 0.8 eV off; those tests had no larger supercell."}, "notes": ["Charges from +2 to −2 were calculated, in a supercell of 54 atoms whose images lie 9.5 Å apart. There, at one mean-value k-point, away from Γ, VASP relaxed 18 defect structures with PBEsol, and then, with r²SCAN+rVV10, the best at each charge that the defect held. A relaxation stops, often at its first step in the second functional, once it is predicted to gain under 4 meV more in the first or 8 meV in the second, and that gain is counted. One that runs out of steps may have up to 50 meV left. The size correction (after Kumagai and Oba) uses a static permittivity of 5.4 to 13.3 by axis.", "The remaining notes are on the crystal's structure and ground state.", "The gap in r²SCAN+rVV10 is typically 20 to 30% too narrow, by our tests."], "caution": "Some of these results are doubtful; see the notes after them.", "values": {"host_band_gap_eV": 1.58, "stable_charges": [0, -1, -2], "transition_levels": [{"charges": "0/-1", "above_valence_band_eV": 0.12, "below_conduction_band_eV": 1.46}, {"charges": "-1/-2", "above_valence_band_eV": 1.23, "below_conduction_band_eV": 0.35}], "formation_energy_with_fermi_level_at_valence_band_top_eV": {"+1": 3.56, "0": 3.15, "-1": 3.27, "-2": 4.5}, "formation_energy_with_fermi_level_in_mid_gap_eV": 2.48, "growth_for_these_energies": {"favours_the_defect": "most", "chemical_potentials_from_elements_at_0_K_eV": {"Si": -0.49, "S": -1.37}, "in_equilibrium_with": ["solid WSi₂ from the Materials Project"]}, "unpaired_electrons": {"0": 2, "-1": 1, "-2": 0}, "capture_of_a_carrier": {"charge_before": -2, "captures": "hole", "zero_phonon_line_eV": 1.23, "relaxation_energy_eV": 0.16, "mean_phonon_energy_meV": 38, "huang_rhys_factor": 4.1, "classical_barrier_to_nonradiative_capture_eV": 1.85, "emission_peak_if_radiative_eV": 1.08, "emission_width_at_300_K_eV": 0.23}}, "structure": {"cell": {"a": 3.17, "c": 12.492}, "sites": [["W", "2c", "1/3", "2/3", 0.25], ["S", "4f", "1/3", "2/3", 0.6249]], "relaxed_in": "r²SCAN+rVV10", "starting_structure": "a measured one from the Crystallography Open Database"}, "ground_state": {"method": "r²SCAN+rVV10", "program": "our DFT code", "energy_above_hull_meV_per_atom": 0, "magnetic_order": "none"}, "notes_on_the_results": {"notes": ["Aligned by the mean electrostatic potential, HSE06's valence-band top lies 0.23 eV below r²SCAN+rVV10's, and its conduction-band bottom 0.20 eV above r²SCAN+rVV10's, whose gap is 1.15 eV with the supercell's settings. These values leave out spin–orbit coupling, which narrows the ground state's gap by 0.05 eV. Unless it is said below, a deep level stays put while those edges move, so its depth changes by that edge's shift.", "With r²SCAN+rVV10, VASP also relaxed the states that are stable or nearly so in a larger supercell, of 114 atoms whose images lie 13.8 Å apart, and corrected them likewise. That changed their energies by +0.03 eV at 0, −0.09 eV at −1 and −0.05 eV at −2. The results include those changes, while the structures, the relaxation that follows a capture and any other state's energy are the first cell's. Counting from the valence-band top, the first cell alone gave (0/−1) at 0.23 eV; (−1/−2) at 1.19 eV. A still larger cell might move (0/−1) by up to as much again, either way.", "No positive state was found to be stable in the gap (though the crossing (+1/0) lies only 0.40 eV inside the valence band).", "At a charge of −2, it has 3 W at 2.54 Å, where S had 3 W at 2.41 Å. At a charge of −1, with one unpaired electron and 37% of the atoms' spin on one Si, it has 3 W at 2.47 Å, where S had 3 W at 2.41 Å. At a charge of 0, with two unpaired electrons and 59% of the atoms' spin on one Si and two W, it has 3 W at 2.45 to 2.54 Å, where S had 3 W at 2.41 Å.", "At a charge of −2 the defect can capture a hole from the valence-band top, which frees 1.23 eV. The atoms then move, by 1.3 amu^½ Å in mass-weighted distance, and give 0.16 eV to phonons, so the emission peaks at 1.08 eV. By the forces that set off that motion, the phonons' mean energy is 38 meV, and so the Huang–Rhys factor is 4.1. That makes the band 0.18 eV wide at half its height in the cold, and 0.23 eV at 300 K. The two states' parabolas cross 1.9 eV up, which is the classical barrier to capture without light. Any error in HSE06's gap passes into these energies. Stiff modes rule the phonons' mean energy, so the Huang–Rhys factor is a lower bound. In our tests in GaN, this method's emission peaks were 0.15 to 0.9 eV too low.", "These further numbers aren't settled. At a charge of −1 the search for a trapped hole found one that is bound by 0.61 eV, but only 17% of it lies on its leading atom. The distortion that traps the hole costs 0.25 eV, so that its light would peak at 0.71 eV.", "At a charge of +1, where it isn't stable, the last carriers may be the band's own, which only so small a cell holds near the defect. Each charge's spin was chosen at a k-point that splits degenerate levels, and in PBEsol unless another came close there, so a higher one may be the true one. Only the nearest neighbours are listed, so longer bonds may be left out.", "The functionals r²SCAN+rVV10 and HSE06 agree that this defect can turn negative (an acceptor level), and that it is stable at a charge of 0, −1 and −2. A level counts here however deep it is, and needn't dope the crystal. Of the levels that can be compared, (−1/−2) differs most: r²SCAN+rVV10 and HSE06 put it 78% and 85% of the way up their gaps, and differ by 7% of the gap. These results aren't independent: the hybrid starts from r²SCAN+rVV10's structures and spins and tries no other charge, and r²SCAN+rVV10 takes HSE06's band edges. The defect wasn't calculated in DD-RSH-CAM.", "Across a series of dopants on S's site in this crystal, r²SCAN+rVV10 and HSE06 agree on the trend of the levels that both give as values. Among 6 dopants, 13 pairs of those levels have the same charges and lie at least 5% of the gap apart in some functional, and both put 13 of these pairs in the same order. That leaves out any level that one of them doesn't settle, on which they may agree less. On whether a dopant can turn positive, negative, both or neither anywhere in the gap, they agree for 9 of the 9 whose stable charges both give. DD-RSH-CAM has too few of those levels to be compared."]}, "run_times": {"this_property": ["Our DFT code, r²SCAN single point, 2 runs (6 atoms): 5 s (98 k-points) and 5 s (432 k-points) on 4 vCPUs (AMD EPYC).", "Our DFT code, r²SCAN single point with band energies, 4 runs (6 atoms): from 4 s (98 k-points, bands at 7 k-points) to 5 s (98 k-points, bands at 21 k-points) on 4 vCPUs (AMD EPYC), summing to 18 s.", "Our DFT code, HSE06 single point with band energies (6 atoms, 243 k-points, bands at 4 k-points): 33 s on 16 vCPUs (AMD EPYC).", "Our DFT code, r²SCAN DFPT Γ-point phonons, permittivity and Born charges with their ground state (6 atoms, 243 k-points, further k-points of its own for the field's response): 18 s on 16 vCPUs (AMD EPYC).", "pydefect, finite-size charge corrections, 22 runs: 2 to 3 s each on 4 vCPUs (AMD EPYC), summing to 50 s.", "Its runs, timed or not, include those on the perfect crystal, and any on an element, but not those behind its hull of competing phases."]}}